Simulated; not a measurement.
{"formula": "HfNbFeSi2", "space_group": "C2/m", "property": "orbital make-up of the electronic states", "method": {"name": "r²SCAN, with Löwdin's projections of the states", "program": "our DFT code", "known_error": "In our tests on 61 crystals, our DFT code and VASP agreed within 0.05 eV on a centre and 1 point on a share nine times in ten, but another choice of orbitals often changes a share by 10 to 60% of itself, and typically moves a centre by 0.1 eV, or by 0.3 for an early metal's d and 0.7 for a metal's p."}, "notes": ["Our DFT code projects the states on free atoms' orbitals, made orthogonal by Löwdin's method, and our own script averages over energy, so counts and shares are approximate.", "A shell's centre is the mean energy of the middle 80% of its filled states, over all its element's atoms, and its marks are the means around their 10% and 90% points. Its count includes its share of the bonds, so a formally empty shell has one too.", "Energies are from the Fermi level, and states are counted down to −12 eV, or −17 for Hf 5d, Nb 4d and Si 3p. A shell may have gaps between its marks, so its centre is a mean and needn't be a level. Weight in a distant band can pull a mark far out, and the centre too.", "Densities of states are of both spins, and are converged to about 5%, except beside narrow peaks and in dips. Those at the Fermi level are averaged over about 0.1 eV, so beside a steep edge they take in its tail.", "The rest of the states lies in shells that aren't named, such as most elements' outer s, or in no orbital, as between the atoms. Most metals' empty p shells aren't projected on, so their neighbours' counts and shares take in part of that weight.", "These states are calculated without spin–orbit coupling, which would split Hf 5d.", "The remaining notes are on the crystal's structure and ground state.", "r²SCAN puts the magnetic metals Cr, Fe and Co too low in energy beside many of their compounds, so one that has been made can seem unstable, most of all where that element is among its competing phases.", "r²SCAN can give a metal moments that are too large, or that the real one lacks, and can choose the wrong order."], "caution": "The crystal's structure or ground state is in some doubt; see the notes after the results.", "values": {"filled_shells": {"Hf 5d": {"electrons_per_atom": 3.2, "centre_eV": -3.0, "lower_mark_eV": -7.4, "upper_mark_eV": -0.7}, "Nb 4d": {"electrons_per_atom": 4.4, "centre_eV": -2.39, "lower_mark_eV": -5.8, "upper_mark_eV": -0.6}, "Fe 3d": {"electrons_per_atom": 7.0, "centre_eV": -2.09, "lower_mark_eV": -4.2, "upper_mark_eV": -0.6}, "Si 3p": {"electrons_per_atom": 2.9, "centre_eV": -3.92, "lower_mark_eV": -7.0, "upper_mark_eV": -1.8}}, "states_at_the_fermi_level_per_eV_per_atom": 0.59, "mean_states_per_eV_per_atom_in_ranges_from_the_fermi_level": {"−1.5 to 0 eV": 0.73, "−0.3 to 0 eV": 0.54, "0 to 0.3 eV": 0.53, "0 to 1.5 eV": 0.55}, "shares_at_the_fermi_level_percent": {"Nb 4d": 35, "Fe 3d": 34, "Hf 5d": 18, "Si 3p": 7, "the rest": 6}, "states_at_the_fermi_level_per_eV_per_atom_of_its_element": {"Hf 5d": 0.53, "Nb 4d": 1.04, "Fe 3d": 1.0, "Si 3p": 0.11}}, "structure": {"cell": {"a": 9.553, "b": 3.873, "c": 9.234, "beta": 118.99}, "sites": [["Hf", "4i", 0.0022, 0, 0.1766], ["Nb", "4i", 0.1859, 0, 0.5946], ["Fe", "4i", 0.2787, 0, 0.1293], ["Si", "4i", 0.3514, 0, 0.9236], ["Si", "4i", 0.4836, 0, 0.6196]], "relaxed_in": "r²SCAN", "starting_structure": "a calculated one from the Open Quantum Materials Database"}, "ground_state": {"method": "r²SCAN", "program": "our DFT code", "energy_above_hull_meV_per_atom": 60, "magnetic_order": "antiferromagnetic"}, "notes_on_the_results": {"notes": ["Within 1.5 eV of the Fermi level the density of states, per eV and atom and averaged over about 0.1 eV, is highest (1.21) at −1.45 eV. Within 1.5 eV of the Fermi level it is lowest (0.43) at +0.30 eV.", "The remaining notes are on the crystal's structure and ground state.", "In its magnetic order, a distortion shifts atoms by up to 0.01 Å, which is averaged out in the structure that is given."]}, "run_times": {"this_property": ["Our DFT code, r²SCAN single point with density of states (20 atoms, 200 k-points, 1,120-point k-mesh for the density of states, spin-polarised): 4.6 min on 16 vCPUs (AMD EPYC)."]}}